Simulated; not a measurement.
{"formula": "AgSbS2", "space_group": "C2/c", "property": "core-level shift in X-ray photoemission", "of": {"line": "S 2p", "reference": "2H-TaS₂, in space group 194"}, "method": {"name": "r²SCAN without spin–orbit coupling, with a core electron taken out of one atom in a supercell of 48 atoms, and the valence electrons relaxed (ΔSCF). Our own script subtracts the reference crystal's result", "program": "VASP 6.6.1, with our DFT code and pydefect 0.10.1 for a charged supercell's images", "known_error": "In our tests on 31 lines of mostly covalent crystals with a gap and no oxygen or halogen, it missed the measured shifts by 0.3 eV on average, usually too high, and by about 0.9 in diamond, AlN and ZnS, while in ionic oxides most shifts were about 1 eV too high."}, "notes": ["The hole leaves the supercell charged. The screening part includes a correction of +0.23 eV for its periodic images, with the electrons' permittivity of 7.6 to 9.5 that our DFT code gives in r²SCAN.", "Counted from the valence band's top, as the known error's measurements of such crystals are too, a shift tells as much of that top as of the atom's charge. Counted from the Fermi level, as most spectra are, the line would lie higher by up to that top's real distance from the conduction band. The top is r²SCAN's, whose error differs between kinds of state, so a small shift between two crystals with unlike tops may be the functional's.", "The sites of S are numbered as the structure lists them, and a value without a site is the mean over its atoms.", "A positive shift is a higher binding energy than the reference's. The initial-state part is from the level's depth in the ground state, and the screening part is positive where the hole is screened less well than in the reference. Satellites, vibrations and surfaces are left out.", "The level's depth is from the crystal's own cell, and the screening part from two runs of the supercell with the same settings, with the hole and without. There the hole's atom is a species of its own, and the others may have softer PAW files.", "The reference was calculated at its measured structure.", "The remaining notes are on the crystal's structure and ground state.", "r²SCAN puts Cu's and Ag's filled d levels too high, so such a compound's gap is typically 0.6 to 1.1 eV too narrow, and can close."], "caution": "The crystal's structure or ground state is in some doubt; see the notes after the results.", "values": {"binding_energy_from_the_valence_band_top_eV": 161.07, "binding_energy_shift_eV": 0.26, "initial_state_part_eV": 0.05, "screening_part_eV": 0.21, "binding_energy_from_the_valence_band_top_by_site_eV": {"S1": 160.97, "S2": 161.16}, "binding_energy_shift_by_site_eV": {"S1": 0.16, "S2": 0.35}, "initial_state_part_by_site_eV": {"S1": -0.08, "S2": 0.18}, "screening_part_by_site_eV": {"S1": 0.25, "S2": 0.18}, "counted_from": "the valence band's top", "reference_counted_from": "the Fermi level"}, "structure": {"cell": {"a": 12.796, "b": 4.627, "c": 13.274, "beta": 98.65}, "sites": [["Ag", "4a", 0, 0, 0], ["Ag", "4e", 0, 0.4918, 0.25], ["Sb", "8f", 0.2451, 0.0244, 0.8722], ["S", "8f", 0.1087, 0.3075, 0.4142], ["S", "8f", 0.1439, 0.1522, 0.699]], "relaxed_in": "r²SCAN", "starting_structure": "a measured one from the Crystallography Open Database"}, "ground_state": {"method": "r²SCAN", "program": "our DFT code", "energy_above_hull_meV_per_atom": 0, "magnetic_order": "none"}, "notes_on_the_results": {"notes": ["The remaining notes are on the crystal's structure and ground state.", "Learned potentials relaxed some other structures of this formula and put them higher, and DFT didn't calculate them, so one may still be lower."]}, "run_times": {"this_property": ["Our DFT code, r²SCAN DFPT permittivity and Born charges with their ground state (16 atoms, 60 k-points, further k-points of its own for the field's response): 50 s on 16 vCPUs (AMD EPYC).", "pydefect, image-charge correction: 1 s on 4 vCPUs (AMD EPYC).", "Its runs, timed or not, include those on its reference."]}}